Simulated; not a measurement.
{"material": "β-AlGaO₃/β-Al₁.₅In₀.₂₅Ga₀.₂₅O₃ on β-Ga₂O₃(010)", "family": "junctions of β-Ga₂O₃'s alloys", "design": {"substrate": "beta-Ga2O3", "face": "010", "first": "beta-AlGaO3", "second": "beta-Al1.5In0.25Ga0.25O3"}, "junction": "β-AlGaO₃/β-Al₁.₅In₀.₂₅Ga₀.₂₅O₃ on β-Ga₂O₃(010)", "structure": "β-gallia", "substrate": "β-Ga₂O₃", "face": "(010)", "method": {"program": "dft", "version": "0.2.0 for most permittivities and relaxations of superlattices", "settings": "PAW at 520 eV. Each layer is relaxed in r²SCAN as a strained bulk crystal. Its band edges are those of a dielectric-dependent hybrid, which is PBE0 with its share of exact exchange set once to the inverse of the layer's electronic permittivity in r²SCAN. r²SCAN adds the shifts from a finer k-mesh and from spin–orbit coupling. The potentials at the atoms of an r²SCAN superlattice line up the two layers, whose middles are held while the interfaces relax, and the barriers are the mean of its two interfaces'."}, "check_against_measurements": {"summary": "The barrier for electrons was compared with 10 measured junctions of β-(Al,Ga)₂O₃ on β-Ga₂O₃ (Bhuiyan et al., 2020, 2021 and 2023; Wakabayashi et al., 2018), each a valence offset from photoemission plus measured gaps, with up to 52% Al, which was rounded to eighths. Its mean error was 0.07 eV in a value and 0.12 eV in a change between two junctions, but nine of the ten come from one laboratory and are uncertain by 0.15 to 0.2 eV, and four are on (100), which isn't offered here since its calculated value depends by up to 0.2 eV on where the alloy's cell is cut. The barrier for holes, on which the type of alignment rests, failed its check, and the face's effect, alloys with In or more Al, other substrates and the gaps are unchecked.", "properties": {"barrier for electrons": {"bar": "met", "least_change_taken_as_resolved": "0.2 eV"}}, "failed": {"barrier for holes": "an error in a change of 0.133 eV, against a bar of 0.06 and 0.125 for predicting no change"}}, "warnings": "An alloy is one small ordered cell, the interfaces are undoped, and the atoms don't vibrate. Whether a layer could be grown, or would relax its strain, separate or take another structure, is untested.", "definitions": "The barrier for electrons is the second layer's conduction edge less the first's, and that for holes is the first's valence edge less the second's. Of the four methods, the last is the result, and the only one that the check against measurements speaks of. The substrate only sets the lattice in the plane. Strain is positive under tension, against a lattice that in an alloy is interpolated linearly between calculated ones.", "barriers_from_the_first_layer_into_the_second_eV": {"r²SCAN": {"electrons": -0.121, "holes": 0.113}, "HSE06": {"electrons": -0.178, "holes": 0.106}, "dielectric-dependent hybrid": {"electrons": -0.138, "holes": 0.197}, "that hybrid with spin–orbit coupling": {"electrons": -0.137, "holes": 0.197}}, "calculated_alignment": "staggered (type II)", "layers": [{"material": "β-AlGaO₃", "is_an_ordered_model_of_an_alloy": true, "strains_along_the_cell_vectors_in_the_plane_percent": [1.66, 1.85], "principal_strains_in_the_plane_percent": [1.64, 1.93], "strain_along_the_growth_percent": -1.58, "mean_bonds_A": {"Al–O": 1.942, "Ga–O in tetrahedra": 1.854}, "electronic_permittivity_r2scan": 3.37, "share_of_exact_exchange": 0.297, "orbitals_of_the_edges_r2scan": {"valence": {"O 2p": 0.981, "Ga 4p": 0.008}, "conduction": {"O 2s": 0.3, "O 2p": 0.061, "Al 3s": 0.198, "Ga 4s": 0.422, "Ga 4p": 0.018}}, "gap_eV": {"r²SCAN": 3.737, "HSE06": 4.881, "dielectric-dependent hybrid": 6.115, "that hybrid with spin–orbit coupling": 6.116}, "structure_before_relaxing_A": {"symbols": ["O", "O", "O", "O", "O", "O", "O", "O", "O", "O", "O", "O", "Al", "Al", "Al", "Al", "Ga", "Ga", "Ga", "Ga"], "cell": [[5.809, 0.0, 0.0], [-2.925066, 11.899769, 0.0], [0.0, 0.0, 2.942612]], "positions": [[0.156354, 1.963462, 0.0], [2.764431, 2.05866, 0.0], [0.04208, 5.902285, 0.0], [2.841854, 5.997484, 0.0], [0.119503, 9.841109, 0.0], [2.72758, 9.936307, 0.0], [4.304387, 0.047599, 1.471306], [1.582036, 3.891225, 1.471306], [4.190113, 3.986423, 1.471306], [-1.306179, 7.913346, 1.471306], [1.301898, 8.008545, 1.471306], [-1.420453, 11.85217, 1.471306], [2.990452, 4.045922, 0.0], [-0.106518, 7.853848, 0.0], [1.356015, 1.903963, 1.471306], [1.527919, 9.995806, 1.471306], [4.354899, 1.070979, 0.0], [-1.470965, 10.82879, 0.0], [-0.008432, 4.878905, 1.471306], [2.892366, 7.020864, 1.471306]]}, "structure_after_relaxing_A": {"symbols": ["O", "O", "O", "O", "O", "O", "O", "O", "O", "O", "O", "O", "Al", "Al", "Al", "Al", "Ga", "Ga", "Ga", "Ga"], "cell": [[5.809, 0.0, 0.0], [-2.925066, 11.899769, 0.0], [0.0, 0.0, 2.927117]], "positions": [[0.203395, 1.934882, 0.0], [2.757639, 2.091436, -0.0], [0.047462, 5.9645, 0.0], [2.836473, 5.935269, 0.0], [0.126295, 9.808333, 0.0], [2.680539, 9.964887, 0.0], [4.299005, -0.014615, 1.463558], [1.588828, 3.858448, 1.463558], [4.143072, 4.015002, 1.463558], [-1.259138, 7.884767, 1.463558], [1.295106, 8.041321, 1.463558], [-1.415071, 11.914385, 1.463558], [2.954693, 4.054115, 0.0], [-0.070759, 7.845654, -0.0], [1.391774, 1.89577, 1.463558], [1.49216, 10.003999, 1.463558], [4.36664, 1.090225, 0.0], [-1.482705, 10.809544, 0.0], [-0.020172, 4.85966, 1.463558], [2.904107, 7.040109, 1.463558]]}}, {"material": "β-Al₁.₅In₀.₂₅Ga₀.₂₅O₃", "is_an_ordered_model_of_an_alloy": true, "strains_along_the_cell_vectors_in_the_plane_percent": [1.57, 1.26], "principal_strains_in_the_plane_percent": [1.03, 1.67], "strain_along_the_growth_percent": -0.57, "mean_bonds_A": {"In–O": 2.14, "Al–O": 1.959, "Al–O in tetrahedra": 1.788, "Ga–O in tetrahedra": 1.832}, "electronic_permittivity_r2scan": 3.22, "share_of_exact_exchange": 0.311, "orbitals_of_the_edges_r2scan": {"valence": {"O 2p": 0.979, "Al 3p": 0.013}, "conduction": {"O 2s": 0.271, "O 2p": 0.119, "In 5s": 0.227, "Al 3s": 0.195, "Al 3p": 0.02, "Ga 4s": 0.154, "Ga 4p": 0.01}}, "gap_eV": {"r²SCAN": 3.729, "HSE06": 4.81, "dielectric-dependent hybrid": 6.175, "that hybrid with spin–orbit coupling": 6.176}, "structure_before_relaxing_A": {"symbols": ["O", "O", "O", "O", "O", "O", "O", "O", "O", "O", "O", "O", "In", "Al", "Al", "Al", "Al", "Al", "Ga", "Al"], "cell": [[5.809, 0.0, 0.0], [-2.925066, 11.899769, 0.0], [0.0, 0.0, 2.964996]], "positions": [[0.156354, 1.963462, 0.0], [2.764431, 2.05866, 0.0], [0.04208, 5.902285, 0.0], [2.841854, 5.997484, 0.0], [0.119503, 9.841109, 0.0], [2.72758, 9.936307, 0.0], [4.304387, 0.047599, 1.482498], [1.582036, 3.891225, 1.482498], [4.190113, 3.986423, 1.482498], [-1.306179, 7.913346, 1.482498], [1.301898, 8.008545, 1.482498], [-1.420453, 11.85217, 1.482498], [2.990452, 4.045922, 0.0], [-0.106518, 7.853848, 0.0], [1.356015, 1.903963, 1.482498], [1.527919, 9.995806, 1.482498], [4.354899, 1.070979, 0.0], [-1.470965, 10.82879, 0.0], [-0.008432, 4.878905, 1.482498], [2.892366, 7.020864, 1.482498]]}, "structure_after_relaxing_A": {"symbols": ["O", "O", "O", "O", "O", "O", "O", "O", "O", "O", "O", "O", "In", "Al", "Al", "Al", "Al", "Al", "Ga", "Al"], "cell": [[5.809, 0.0, 0.0], [-2.925066, 11.899769, 0.0], [0.0, 0.0, 2.971924]], "positions": [[0.13476, 1.704797, -0.0], [2.718305, 1.854453, 0.0], [0.120768, 6.057026, 0.0], [2.886098, 6.268058, 0.0], [0.092887, 9.857814, -0.0], [2.696955, 10.00738, 0.0], [4.272882, 0.004858, 1.485962], [1.425205, 3.748641, 1.485962], [4.359818, 3.965542, 1.485962], [-1.239926, 7.943781, 1.485962], [1.340936, 8.121024, 1.485962], [-1.448639, 11.724674, 1.485962], [2.936573, 4.087418, 0.0], [-0.048732, 7.940685, -0.0], [1.30665, 1.702441, 1.485962], [1.496488, 10.046925, 1.485962], [4.316348, 0.968575, 0.0], [-1.495926, 10.773087, 0.0], [0.032327, 4.988438, 1.485962], [2.935563, 7.232073, 1.485962]]}}], "superlattice": {"thicknesses_A": {"β-Al₁.₅In₀.₂₅Ga₀.₂₅O₃": 10.4, "β-AlGaO₃": 10.2}, "atoms_held": [2, 5, 9, 12, 16, 19, 22, 25, 29, 32, 36, 39, 44, 47, 50, 53, 58, 61, 64, 67, 71, 74, 78, 81, 85, 88, 93, 96, 100, 103, 107, 110, 113, 116, 121, 124, 127, 130, 135, 138], "structure_before_relaxing_A": {"symbols": ["O", "O", "O", "O", "O", "O", "O", "O", "O", "O", "O", "O", "O", "O", "O", "O", "O", "O", "O", "O", "O", "O", "O", "O", "O", "O", "O", "O", "O", "O", "O", "O", "O", "O", "O", "O", "O", "O", "O", "O", "O", "O", "In", "In", "In", "In", "Al", "Al", "Al", "Al", "Al", "Al", "Al", "Al", "Al", "Al", "Al", "Al", "Al", "Al", "Al", "Al", "Al", "Ga", "Ga", "Ga", "Al", "Al", "Al", "Al", "O", "O", "O", "O", "O", "O", "O", "O", "O", "O", "O", "O", "O", "O", "O", "O", "O", "O", "O", "O", "O", "O", "O", "O", "O", "O", "O", "O", "O", "O", "O", "O", "O", "O", "O", "O", "O", "O", "O", "O", "O", "O", "Al", "Al", "Al", "Al", "Al", "Al", "Al", "Al", "Al", "Al", "Al", "Al", "Al", "Al", "Ga", "Ga", "Ga", "Ga", "Ga", "Ga", "Ga", "Ga", "Ga", "Ga", "Ga", "Ga", "Ga", "Ga"], "cell": [[5.809, 0.0, 0.0], [-2.925066, 11.899769, 0.0], [0.0, 0.0, 20.646644]], "positions": [[0.13476, 1.704797, 0.0], [0.13476, 1.704797, 2.971924], [0.13476, 1.704797, 5.943848], [0.13476, 1.704797, 8.915772], [2.718305, 1.854453, 2.971924], [2.718305, 1.854453, 5.943848], [2.718305, 1.854453, 8.915772], [0.120768, 6.057026, 0.0], [0.120768, 6.057026, 2.971924], [0.120768, 6.057026, 5.943848], [0.120768, 6.057026, 8.915772], [2.886098, 6.268058, 2.971924], [2.886098, 6.268058, 5.943848], [2.886098, 6.268058, 8.915772], [0.092887, 9.857814, 0.0], [0.092887, 9.857814, 2.971924], [0.092887, 9.857814, 5.943848], [0.092887, 9.857814, 8.915772], [2.696955, 10.00738, 2.971924], [2.696955, 10.00738, 5.943848], [2.696955, 10.00738, 8.915772], [4.272882, 0.004858, 1.485962], [4.272882, 0.004858, 4.457886], [4.272882, 0.004858, 7.42981], [1.425205, 3.748641, 1.485962], [1.425205, 3.748641, 4.457886], [1.425205, 3.748641, 7.42981], [1.425205, 3.748641, 10.401734], [4.359818, 3.965542, 1.485962], [4.359818, 3.965542, 4.457886], [4.359818, 3.965542, 7.42981], [-1.239926, 7.943781, 1.485962], [-1.239926, 7.943781, 4.457886], [-1.239926, 7.943781, 7.42981], [-1.239926, 7.943781, 10.401734], [1.340936, 8.121024, 1.485962], [1.340936, 8.121024, 4.457886], [1.340936, 8.121024, 7.42981], [-1.448639, 11.724674, 1.485962], [-1.448639, 11.724674, 4.457886], [-1.448639, 11.724674, 7.42981], [-1.448639, 11.724674, 10.401734], [2.936573, 4.087418, 0.0], [2.936573, 4.087418, 2.971924], [2.936573, 4.087418, 5.943848], [2.936573, 4.087418, 8.915772], [-0.048732, 7.940685, 2.971924], [-0.048732, 7.940685, 5.943848], [-0.048732, 7.940685, 8.915772], [1.30665, 1.702441, 1.485962], [1.30665, 1.702441, 4.457886], [1.30665, 1.702441, 7.42981], [1.496488, 10.046925, 1.485962], [1.496488, 10.046925, 4.457886], [1.496488, 10.046925, 7.42981], [1.496488, 10.046925, 10.401734], [4.316348, 0.968575, 0.0], [4.316348, 0.968575, 2.971924], [4.316348, 0.968575, 5.943848], [4.316348, 0.968575, 8.915772], [-1.495926, 10.773087, 2.971924], [-1.495926, 10.773087, 5.943848], [-1.495926, 10.773087, 8.915772], [0.032327, 4.988438, 1.485962], [0.032327, 4.988438, 4.457886], [0.032327, 4.988438, 7.42981], [2.935563, 7.232073, 1.485962], [2.935563, 7.232073, 4.457886], [2.935563, 7.232073, 7.42981], [2.935563, 7.232073, 10.401734], [0.203395, 1.934882, 11.865293], [0.203395, 1.934882, 14.79241], [0.203395, 1.934882, 17.719527], [2.757639, 2.091436, 11.865293], [2.757639, 2.091436, 14.79241], [2.757639, 2.091436, 17.719527], [2.757639, 2.091436, 0.0], [0.047462, 5.9645, 11.865293], [0.047462, 5.9645, 14.79241], [0.047462, 5.9645, 17.719527], [2.836473, 5.935269, 11.865293], [2.836473, 5.935269, 14.79241], [2.836473, 5.935269, 17.719527], [2.836473, 5.935269, 0.0], [0.126295, 9.808333, 11.865293], [0.126295, 9.808333, 14.79241], [0.126295, 9.808333, 17.719527], [2.680539, 9.964887, 11.865293], [2.680539, 9.964887, 14.79241], [2.680539, 9.964887, 17.719527], [2.680539, 9.964887, 0.0], [1.373939, 11.885154, 10.401734], [1.373939, 11.885154, 13.328851], [1.373939, 11.885154, 16.255968], [1.373939, 11.885154, 19.183085], [1.588828, 3.858448, 13.328851], [1.588828, 3.858448, 16.255968], [1.588828, 3.858448, 19.183085], [4.143072, 4.015002, 10.401734], [4.143072, 4.015002, 13.328851], [4.143072, 4.015002, 16.255968], [4.143072, 4.015002, 19.183085], [-1.259138, 7.884767, 13.328851], [-1.259138, 7.884767, 16.255968], [-1.259138, 7.884767, 19.183085], [1.295106, 8.041321, 10.401734], [1.295106, 8.041321, 13.328851], [1.295106, 8.041321, 16.255968], [1.295106, 8.041321, 19.183085], [1.509995, 0.014616, 13.328851], [1.509995, 0.014616, 16.255968], [1.509995, 0.014616, 19.183085], [2.954693, 4.054115, 11.865293], [2.954693, 4.054115, 14.79241], [2.954693, 4.054115, 17.719527], [-0.070759, 7.845654, 11.865293], [-0.070759, 7.845654, 14.79241], [-0.070759, 7.845654, 17.719527], [-0.070759, 7.845654, 0.0], [1.391774, 1.89577, 10.401734], [1.391774, 1.89577, 13.328851], [1.391774, 1.89577, 16.255968], [1.391774, 1.89577, 19.183085], [1.49216, 10.003999, 13.328851], [1.49216, 10.003999, 16.255968], [1.49216, 10.003999, 19.183085], [4.36664, 1.090225, 11.865293], [4.36664, 1.090225, 14.79241], [4.36664, 1.090225, 17.719527], [-1.482705, 10.809544, 11.865293], [-1.482705, 10.809544, 14.79241], [-1.482705, 10.809544, 17.719527], [-1.482705, 10.809544, 0.0], [-0.020172, 4.85966, 10.401734], [-0.020172, 4.85966, 13.328851], [-0.020172, 4.85966, 16.255968], [-0.020172, 4.85966, 19.183085], [2.904107, 7.040109, 13.328851], [2.904107, 7.040109, 16.255968], [2.904107, 7.040109, 19.183085]]}, "structure_after_relaxing_A": {"symbols": ["O", "O", "O", "O", "O", "O", "O", "O", "O", "O", "O", "O", "O", "O", "O", "O", "O", "O", "O", "O", "O", "O", "O", "O", "O", "O", "O", "O", "O", "O", "O", "O", "O", "O", "O", "O", "O", "O", "O", "O", "O", "O", "In", "In", "In", "In", "Al", "Al", "Al", "Al", "Al", "Al", "Al", "Al", "Al", "Al", "Al", "Al", "Al", "Al", "Al", "Al", "Al", "Ga", "Ga", "Ga", "Al", "Al", "Al", "Al", "O", "O", "O", "O", "O", "O", "O", "O", "O", "O", "O", "O", "O", "O", "O", "O", "O", "O", "O", "O", "O", "O", "O", "O", "O", "O", "O", "O", "O", "O", "O", "O", "O", "O", "O", "O", "O", "O", "O", "O", "O", "O", "Al", "Al", "Al", "Al", "Al", "Al", "Al", "Al", "Al", "Al", "Al", "Al", "Al", "Al", "Ga", "Ga", "Ga", "Ga", "Ga", "Ga", "Ga", "Ga", "Ga", "Ga", "Ga", "Ga", "Ga", "Ga"], "cell": [[5.809, 0.0, 0.0], [-2.925066, 11.899769, 0.0], [0.0, 0.0, 20.646644]], "positions": [[0.134194, 1.780814, 0.016415], [0.124901, 1.733028, 2.98927], [0.13476, 1.704797, 5.943848], [0.13435, 1.77923, 8.909423], [2.719071, 1.867007, 2.98947], [2.718305, 1.854453, 5.943848], [2.734918, 1.88747, 8.913719], [0.080443, 5.998695, -0.02149], [0.118555, 6.044926, 2.965754], [0.120768, 6.057026, 5.943848], [0.083658, 5.997968, 8.947148], [2.889493, 6.257646, 2.997356], [2.886098, 6.268058, 5.943848], [2.871438, 6.244089, 8.869347], [0.133118, 9.822497, 0.019262], [0.093002, 9.856359, 2.971439], [0.092887, 9.857814, 5.943848], [0.083791, 9.835069, 8.926177], [2.700021, 9.993005, 2.977095], [2.696955, 10.00738, 5.943848], [2.705539, 9.996087, 8.902987], [4.284488, 0.007909, 1.505904], [4.272882, 0.004858, 4.457886], [4.277831, 0.004586, 7.426974], [1.448612, 3.745177, 1.472577], [1.425205, 3.748641, 4.457886], [1.445796, 3.753298, 7.45043], [1.517483, 3.806337, 10.52484], [4.375215, 3.930879, 1.469686], [4.359818, 3.965542, 4.457886], [4.356089, 3.959599, 7.45244], [-1.24003, 7.933604, 1.497391], [-1.239926, 7.943781, 4.457886], [-1.23788, 7.933443, 7.430656], [-1.27484, 7.886466, 10.402715], [1.330439, 8.09668, 1.511366], [1.340936, 8.121024, 4.457886], [1.334251, 8.113521, 7.427049], [-1.450963, 11.784685, 1.556714], [-1.448639, 11.724674, 4.457886], [-1.447894, 11.739769, 7.422274], [-1.433595, 11.814057, 10.327484], [2.979425, 4.077664, -0.047917], [2.948163, 4.091018, 2.960348], [2.936573, 4.087418, 5.943848], [2.96775, 4.104112, 8.977122], [-0.044829, 7.928679, 2.976191], [-0.048732, 7.940685, 5.943848], [-0.065919, 7.898489, 8.924744], [1.304175, 1.750399, 1.512317], [1.30665, 1.702441, 4.457886], [1.31449, 1.730258, 7.419509], [1.484236, 10.037002, 1.507934], [1.496488, 10.046925, 4.457886], [1.496731, 10.038676, 7.428239], [1.492671, 10.014908, 10.374399], [4.333011, 0.992819, 0.039889], [4.314593, 0.982748, 2.985284], [4.316348, 0.968575, 5.943848], [4.331907, 0.993764, 8.891205], [-1.497164, 10.766632, 2.988395], [-1.495926, 10.773087, 5.943848], [-1.492322, 10.779662, 8.897869], [0.044359, 4.964713, 1.48539], [0.032327, 4.988438, 4.457886], [0.039399, 4.975026, 7.429317], [2.933396, 7.233264, 1.52851], [2.935563, 7.232073, 4.457886], [2.932889, 7.233158, 7.417637], [2.912643, 7.12985, 10.387123], [0.208756, 1.847, 11.856876], [0.203395, 1.934882, 14.79241], [0.201409, 1.872726, 17.714419], [2.749489, 2.058155, 11.872016], [2.757639, 2.091436, 14.79241], [2.749689, 2.066031, 17.711449], [2.735505, 1.881075, 0.015449], [0.076488, 6.011361, 11.895086], [0.047462, 5.9645, 14.79241], [0.074267, 6.010953, 17.684445], [2.84172, 5.997321, 11.763979], [2.836473, 5.935269, 14.79241], [2.839353, 5.957693, 17.757634], [2.867213, 6.195809, 0.119586], [0.126963, 9.808344, 11.861097], [0.126295, 9.808333, 14.79241], [0.129647, 9.821099, 17.707888], [2.668479, 9.967319, 11.85418], [2.680539, 9.964887, 14.79241], [2.67192, 9.961564, 17.724505], [2.666303, 9.952284, 0.025768], [1.359817, 11.886706, 10.337325], [1.370251, 11.8792, 13.326436], [1.373939, 11.885154, 16.255968], [1.367423, 11.88836, 19.239041], [1.585976, 3.864231, 13.333629], [1.588828, 3.858448, 16.255968], [1.519107, 3.807155, 19.057941], [4.249656, 3.986544, 10.611086], [4.134967, 4.040642, 13.357944], [4.143072, 4.015002, 16.255968], [4.255757, 3.986933, 18.973073], [-1.265935, 7.887695, 13.329943], [-1.259138, 7.884767, 16.255968], [-1.234219, 7.929519, 19.182767], [1.335245, 8.062994, 10.387581], [1.297714, 8.045793, 13.332583], [1.295106, 8.041321, 16.255968], [1.289567, 8.077493, 19.18198], [1.514861, -0.007373, 13.317056], [1.509995, 0.014616, 16.255968], [1.496002, -0.046179, 19.19114], [2.94057, 4.051108, 11.926763], [2.954693, 4.054115, 14.79241], [2.946717, 4.04006, 17.658269], [-0.071371, 7.874287, 11.863151], [-0.070759, 7.845654, 14.79241], [-0.06013, 7.874455, 17.710457], [-0.054877, 7.894431, 0.018382], [1.351211, 1.793131, 10.370307], [1.390454, 1.86573, 13.317311], [1.391774, 1.89577, 16.255968], [1.344875, 1.812014, 19.196451], [1.49237, 10.003768, 13.329772], [1.49216, 10.003999, 16.255968], [1.485392, 10.021211, 19.192939], [4.350697, 1.056653, 11.837952], [4.36664, 1.090225, 14.79241], [4.351768, 1.067587, 17.740742], [-1.488897, 10.791779, 11.847762], [-1.482705, 10.809544, 14.79241], [-1.489826, 10.794581, 17.706881], [-1.493722, 10.780302, 0.027776], [0.006962, 4.914638, 10.441573], [-0.024121, 4.871385, 13.32983], [-0.020172, 4.85966, 16.255968], [0.011203, 4.914693, 19.133901], [2.900321, 7.029866, 13.303267], [2.904107, 7.040109, 16.255968], [2.915716, 7.131557, 19.18893]]}}, "run_times": ["r²SCAN relaxation of a strained layer in the DFT code (20 atoms): 23 s on 16 vCPUs (AMD EPYC).", "r²SCAN bands and permittivity of a strained layer in the DFT code (20 atoms): 193 s on 16 vCPUs (AMD EPYC).", "r²SCAN, HSE06, dielectric-dependent hybrid and spin–orbit levels of a strained layer in the DFT code (20 atoms): 45 s on 16 vCPUs (AMD EPYC).", "r²SCAN relaxation of a strained layer in the DFT code (20 atoms): 49 s on 16 vCPUs (Intel Xeon).", "r²SCAN bands and permittivity of a strained layer in the DFT code (20 atoms): 80 s on 16 vCPUs (AMD EPYC).", "r²SCAN, HSE06, dielectric-dependent hybrid and spin–orbit levels of a strained layer in the DFT code (20 atoms): 96 s on 16 vCPUs (Intel Xeon).", "r²SCAN relaxation of the superlattice (140 atoms): 89 s on 16 vCPUs (AMD EPYC)."]}